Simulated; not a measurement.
{"formula": "Ba3Rh2In4", "space_group": "C2/m", "property": "optical response and colour of a metal", "method": {"name": "r²SCAN", "program": "dft", "known_error": "In our tests on 21 metals, its reflectance near 633 nm missed the measured one by 4 percentage points in the median, but by 19 to 28 in copper, TiN and AuAl₂, and in an earlier test by 38 in VN."}, "notes": ["The spectrum is that of independent particles, without local fields or spin–orbit coupling. The free electrons' damping isn't calculated, but taken as 0.1 eV. The transitions between bands are smeared by 0.1 eV, and their lifetimes, which would smooth peaks and dips, are left out.", "A reflectance is a flat surface's at normal incidence, and the colour is that of its mirror reflection in daylight. They and ε are means over polarisations. The film is free-standing and has that mean ε, and the sunlight is AM1.5G. The sphere is far smaller than the wavelength, and a value for a range is a mean over photon energy.", "The lowest plasmon is taken as the first energy at which ε₁ rises through zero with an ε₂ under 2, or under 5 if that zero is sharp. The strongest peak of energy loss can lie far higher. Over 8 eV ε₁ often grazes zero, so the plasmon can be many eV wide, and another zero could have counted. Its energy hasn't been tested against measurement."], "values": {"unscreened_plasma_energy_of_free_electrons_eV": 2.57, "least_unscreened_plasma_energy_over_polarisations_eV": 1.92, "polarisation_of_plasmon_and_onset": "in the direction in which the crystal conducts best", "lowest_plasmon_eV": 10.26, "interband_onset_eV": null, "reflectance_percent": {"450 nm": 45, "550 nm": 52, "633 nm": 53, "650 nm": 53}, "permittivity_at_633_nm": {"ε1": -3.1, "ε2": 14}, "interband_ε2": {"0.5 eV": 58, "0.75 eV": 42, "1 eV": 34, "1.25 eV": 24, "1.5 eV": 19, "2 eV": 14, "3 eV": 7.8, "5 eV": 5.1}, "plasmonic_quality_−ε1/ε2_at_633_nm": 0.22, "colour_CIELAB": {"L*": 77, "a*": -2, "b*": 6, "C*": 7}, "sunlight_absorbed_by_an_opaque_piece_percent": 44, "daylight_through_a_10_nm_film_percent": 34, "width_of_hyperbolic_range_eV": 0.0, "absorption_of_a_small_sphere_in_water_um2_per_um3": {"400 to 700 nm": 25, "700 to 1350 nm": 6.8}, "mean_interband_ε2_from_800_to_2500_nm": 34}, "structure": {"cell": {"a": 12.065, "b": 4.989, "c": 8.974, "beta": 96.67}, "sites": [["Ba", "2a", 0, 0, 0], ["Ba", "4i", 0.3941, 0, 0.3076], ["Rh", "4i", 0.299, 0, 0.6124], ["In", "4i", 0.1188, 0, 0.4057], ["In", "4i", 0.2894, 0, 0.9044]], "relaxed_in": "r²SCAN", "starting_structure": "a calculated one from the Alexandria database"}, "ground_state": {"method": "r²SCAN", "program": "dft", "energy_above_hull_meV_per_atom": 50, "magnetic_order": "none"}, "notes_on_the_results": {"notes": ["The free electrons' plasma energy is 2.57 eV (3.1 at 15° from c, 2.6 along b and 1.9 at 22° from a). The plasmon is given for light polarised in the direction in which the crystal conducts best. With the transitions between bands, the lowest plasmon lies at 10.26 eV, where that polarisation's ε₁ rises through zero and ε₂, with the free electrons' part, is 0.96.", "For light polarised in the direction in which the crystal conducts best, the ε₂ of the transitions between bands is already over 1 at 0.3 eV, the lowest energy that is looked at, so no onset is given. A clear window, in which it stays under 1 just above the plasmon, is looked for only where the plasmon lies under 5 eV.", "At 633 nm, by axis, ε is −7.3 + 15i along b, −1.6 + 16i at 28° from c and −0.45 + 12i at 34° from a. Depending on the polarisation, the reflectance runs from 44 to 61%, a contrast of 16 points by the unrounded values.", "The absorption of a small sphere of it in water has no strong, clear peak between 0.5 and 5 eV, but rises to 88 μm² per μm³ by 5 eV. The sphere's plasmon needs ε₁ near −3.5 and a small ε₂.", "From 2.06 eV to 3.42 eV, ε₁ is negative for one polarisation and positive for another, and that is the widest of several such stretches. But to count as hyperbolic it has to be larger in size than ε₂ in both, and no such range is 0.05 eV wide. Within that stretch it comes nearest at 3.08 eV, where ε is −2.6 + 8.0i along c and 2.0 + 8.8i perpendicular to the bc plane."]}, "run_times": {"this_property": ["r²SCAN single point with independent-particle optics (9 atoms, 225 k-points, 157 bands, k·p interpolation between the k-points): 2.7 min on 4 vCPUs (AMD EPYC)."]}}